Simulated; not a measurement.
{"material": "amorphous Ni₅₀B₃₈Ta₁₂", "nominal_atomic_percent": {"B": 38.0, "Ni": 50.0, "Ta": 12.0}, "how_its_cells_were_made": "The learned potential PET-MAD-S 1.6 cooled 6 melts of about 100 atoms (starting temperature 3200 to 3900 K) at 89 to 110 K/ps, with its pressure corrected to DFT's, to 45% of their starting temperature, and then to 300 K in a few ps. VASP, in r²SCAN at one k-point, without spin, then relaxed each glass's atoms and volume at 0 K. So fast a quench leaves more disorder than a real glass has, and the composition may really crystallise or unmix.", "cell": "Number 1 of 6. One cell's values scatter about the glass's.", "atoms_in_the_cell": {"B": 38, "Ni": 50, "Ta": 12}, "structure": {"method": "A learned potential's quench, relaxed in r²SCAN by VASP.", "cubic_cell_side_angstrom": 9.857, "positions_angstrom": {"B": [[7.28, 1.96, 2.8], [1.55, 8.76, 2.51], [5.02, 1.36, 8.27], [8.38, 0.47, 9.67], [8.99, 5.07, 0.22], [3.67, 0.24, 7.97], [6.05, 5.15, 1.46], [4.92, 4.67, 0.05], [9.24, 6.66, 9.27], [4.26, 1.38, 1.57], [6.46, 8.11, 7.51], [9.5, 1.31, 5.33], [3.26, 1.4, 3.0], [5.03, 5.23, 5.18], [4.04, 4.53, 3.87], [1.06, 7.12, 5.56], [6.51, 1.77, 4.5], [2.65, 2.13, 4.54], [0.08, 4.94, 3.74], [6.39, 6.61, 2.5], [2.27, 4.3, 8.28], [7.6, 3.42, 7.07], [0.45, 3.38, 2.93], [6.82, 3.57, 2.08], [2.46, 8.39, 0.89], [2.06, 1.0, 7.89], [4.29, 8.23, 4.82], [5.11, 5.24, 6.86], [6.5, 2.13, 7.81], [9.36, 6.51, 1.18], [0.77, 4.3, 7.29], [9.73, 8.96, 2.94], [2.71, 7.37, 7.96], [3.24, 5.24, 2.46], [1.68, 2.71, 7.66], [9.12, 7.36, 5.51], [1.34, 2.84, 1.27], [6.07, 8.06, 9.28]], "Ni": [[3.63, 6.77, 6.07], [1.5, 1.41, 6.01], [1.73, 5.93, 7.02], [8.39, 0.44, 1.81], [6.06, 8.24, 3.64], [7.93, 8.67, 6.38], [0.1, 7.56, 7.48], [2.8, 4.68, 0.59], [0.34, 9.07, 5.22], [3.79, 1.78, 6.68], [0.66, 3.69, 9.32], [4.4, 6.53, 3.58], [0.18, 6.96, 3.6], [2.53, 3.38, 2.88], [5.9, 3.01, 5.98], [2.35, 8.01, 4.29], [6.19, 6.23, 8.24], [9.62, 5.4, 5.72], [8.76, 4.97, 8.04], [4.46, 9.78, 9.84], [2.07, 5.56, 4.29], [8.16, 7.82, 2.37], [7.72, 6.57, 4.43], [4.54, 2.56, 4.13], [3.32, 0.27, 4.7], [9.52, 2.88, 6.74], [1.01, 3.42, 4.84], [4.51, 8.22, 7.96], [6.4, 8.93, 1.17], [7.08, 4.23, 9.81], [2.14, 9.14, 8.95], [6.13, 4.76, 3.57], [8.21, 5.21, 2.34], [3.78, 5.57, 8.35], [0.54, 1.28, 9.81], [7.26, 6.59, 0.53], [5.15, 3.54, 8.24], [5.7, 0.78, 2.96], [8.3, 2.31, 8.68], [2.34, 0.6, 1.31], [8.06, 8.23, 8.85], [7.03, 5.09, 6.13], [4.73, 3.52, 1.78], [0.72, 4.95, 1.76], [2.22, 6.85, 2.07], [7.7, 1.41, 6.29], [2.45, 8.93, 6.62], [1.65, 6.75, 9.49], [5.87, 7.28, 5.84], [6.73, 0.16, 8.3]], "Ta": [[7.94, 9.79, 4.14], [4.52, 6.84, 0.72], [8.27, 3.29, 4.37], [6.29, 1.71, 0.53], [3.99, 8.97, 2.54], [3.2, 4.05, 6.08], [5.5, 0.11, 5.94], [0.14, 8.65, 0.64], [9.64, 0.24, 7.63], [0.79, 1.18, 3.29], [3.18, 2.36, 9.46], [8.85, 2.84, 1.3]]}}, "density": {"method": "The volume that VASP's r²SCAN gave after the learned potential's quench.", "known_error": "Against 31 measured amorphous metals it was 3% high on average, and its root-mean-square error in a change was 9%.", "g_per_cm3": 9.57}, "resistivity": {"method": "Calculated by the Kubo–Greenwood formula, in r²SCAN without spin, by our plane-wave PAW DFT code, at 500 eV on a shifted 3×3×3 mesh. The formula's delta function is broadened to a half-width of 0.1 eV at 1/e of its height. The conductivity is averaged over the axes. The structure is VASP's relaxed one, with no thermal motion, so the temperature enters only by the Fermi function. Spin–orbit coupling, localisation beyond the cell, and a real sample's impurities, voids and surfaces are left out.", "known_error": "It narrowly missed our bar on 93 measured amorphous metals with under 40% of Mn, Fe and Co. It was about 10% low on average, and the root-mean-square error of the logarithm was 26% (32% among films), against 53% for one constant. By a split made afterwards, the 71 that are based on transition metals give 21% against 28%, with 83% of clearly different pairs in the right order, where our bar is 85%. All ten that measure over 300 µΩ cm came out at 0.4 to 0.7 of that. Only one of the 93 held nitrogen, and none was a boride or phosphide of an early transition metal.", "at_300_k_microohm_cm": 177.0, "at_other_broadenings_microohm_cm": {"0.05 eV": 184.0, "0.2 eV": 176.0, "0.4 eV": 173.0}, "notes_on_the_results": {"cautions": ["Among the checked alloys that were calculated at 100 to 200 µΩ cm, one constant did as well as this method (22%), so a small difference from another such alloy may not be real."]}}, "density_of_states": {"method": "Our sums over the same levels, in r²SCAN without spin, by our plane-wave PAW DFT code, each broadened by exp(−x²/s²) with s = 0.15 eV, and counting both spins.", "known_error": "It wasn't checked against measurements. A measured Sommerfeld coefficient is larger than the bare one, by the electrons' coupling to vibrations and spins.", "at_the_fermi_level_per_ev_and_atom": 0.49}, "run_times": ["r²SCAN ground state and Kubo–Greenwood sums in our DFT code (100 atoms): 130 s on 16 vCPUs (AMD EPYC)."]}